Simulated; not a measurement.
{"formula": "BaPd2P2", "space_group": "P4/mmm", "property": "band gap", "method": {"name": "HSE06, without phonons or spin–orbit coupling", "program": "dft", "known_error": "In our tests HSE06 closed several narrow gaps, of up to 0.3 eV, and an optical one of 0.75 eV. A zero can also be false where the real crystal has a lower symmetry."}, "caution": "The crystal's structure or ground state is in some doubt; see the notes after the results.", "structure": {"cell": {"a": 4.277, "c": 5.727}, "sites": [["Ba", "1a", 0, 0, 0], ["Pd", "2e", 0, 0.5, 0.5], ["P", "2h", 0.5, 0.5, 0.2931]], "relaxed_in": "r²SCAN", "starting_structure": "a calculated one from the Materials Project"}, "values": {"band_gap_eV": 0.0}, "ground_state": {"method": "r²SCAN", "program": "dft", "energy_above_hull_meV_per_atom": 0, "band_gap_eV": 0.0, "magnetic_order": "none"}, "notes_on_the_results": {"notes": ["The remaining notes are on the crystal's structure and ground state.", "Learned potentials relaxed some other structures of this formula and put them higher, and DFT didn't calculate them, so one may still be lower."]}, "run_times": {"this_property": ["HSE06 single point with band energies (5 atoms, 245 k-points, bands at 6 k-points): 58 s on 16 vCPUs (Intel Xeon)."]}}